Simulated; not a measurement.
{"formula": "Co2ZrSn", "space_group": "Fm-3m", "property": "surface energy and work function", "of": {"face": "(1 1 1)", "terminations": ["half a plane of Co, with Zr at 0.90 Å beneath it as cut", "half a plane of Co, with Sn at 0.90 Å beneath it as cut"]}, "method": {"name": "r²SCAN on a slab", "program": "dft", "known_error": "In our r²SCAN tests on four faces of Fe and Ni, work functions were 0.25 to 1.0 eV too low, and Fe's mean surface energy matched measurement; other magnets' are untested."}, "notes": ["The slab was started in the crystal's magnetic order, and no other was tried at the face.", "The surface stress is rough: in our test on one face of a metal, it went from 0.8 to 1.9 N/m with the mesh and the thickness.", "The moments are sizes, for each element's outermost atoms, however deep those lie. Each is within a sphere whose radius is about 0.4 of its atom's shortest bond, so a change in that bond at the face changes the value by that alone.", "The cut leaves half of one plane on each side, and a face that ends in a whole plane can have very different values.", "The cut breaks 17.7 Co–Co (3.13 Å), 17.7 Co–Sn (2.71 Å), 17.7 Co–Zr (2.71 Å) and 17.7 Zr–Sn (3.13 Å) bonds per nm², for the two new faces together.", "The slab's two sides differ, so its energy and stress are their means, and any pair of numbers is in the order of the terminations.", "The slab is bare and stoichiometric. A learned potential (PET-OMat) chose its cut and starting positions, from which r²SCAN relaxed it, with its middle held. A reconstruction may have been missed, and no other thickness was tried.", "The values leave out spin–orbit coupling.", "The remaining notes are on the crystal's structure and ground state.", "r²SCAN can give a metal moments that are too large, or that the real one lacks, and can choose the wrong order."], "caution": "Some of these results are doubtful; see the notes after them.", "values": {"mean_surface_energy_J_per_m2": 2.21, "work_function_eV": [3.83, 4.09], "mean_tensile_surface_stress_averaged_over_directions_N_per_m": 1.3, "outer_atoms_move_out_from_slab_middle_A": [{"Co": -0.2}, {"Co": -0.25}], "moment_within_spheres_of_topmost_atoms_μB": [{"Co": 1.75}, {"Co": 1.85}], "their_moment_within_spheres_in_the_crystal_μB": [{"Co": 1.25}, {"Co": 1.25}]}, "structure": {"cell": {"a": 6.261}, "sites": [["Co", "8c", 0.25, 0.25, 0.25], ["Zr", "4a", 0, 0, 0], ["Sn", "4b", 0.5, 0.5, 0.5]], "relaxed_in": "r²SCAN", "starting_structure": "a measured one from the Crystallography Open Database", "slab": {"atoms": 24, "thickness_A": 10.8, "surface_cell": {"a": 4.43, "b": 7.67, "gamma": 90.0}}}, "ground_state": {"method": "r²SCAN", "program": "dft", "energy_above_hull_meV_per_atom": 0, "magnetic_order": "ferromagnetic"}, "notes_on_the_results": {"notes": ["The final run leaves forces of up to 0.66 eV/Å, so the slab isn't fully relaxed.", "The final run lies 0.04 J/m² below the end of the relaxation, so it may be in another state of its spins or orbitals, in which the atoms weren't relaxed.", "Another cut of this face gives 2.2 J/m², as the mean of its two sides.", "Another cut of this face gives 2.46 J/m²."]}, "run_times": {"this_property": ["The learned potential PET-OMat, first guess at the structure, which DFT may not use (4 atoms): 7 s on 4 vCPUs (Intel Xeon).", "The learned potential PET-OMat, screening and relaxations of candidate slabs, 3 runs (at most 96 atoms): from 17 s (1 face) to 76 s (8 faces) on 16 vCPUs, summing to 2.0 min.", "r²SCAN relaxation in a fixed cell, 6 runs (spin-polarised, cell with vacuum): from 27 s (16 atoms, 81 k-points, 5 steps) to 2.9 min (24 atoms, 45 k-points, 6 steps) on 16 vCPUs (AMD EPYC), summing to 8.8 min.", "r²SCAN single point, 8 runs (spin-polarised): from 22 s (12 atoms, 169 k-points, cell with vacuum) to 4.2 min (24 atoms, 104 k-points, cell with vacuum) on 16 vCPUs (AMD EPYC), summing to 11 min.", "r²SCAN single point, 3 runs (4 atoms, spin-polarised): from 54 s (3,042 k-points) to 2.4 min (3,510 k-points) on 4 vCPUs (AMD EPYC), summing to 4.3 min.", "Together these used 6.1 vCPU-hours.", "These runs were for 6 cuts of its faces together."]}}